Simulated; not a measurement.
{"formula": "CdCr2Se4", "space_group": "Fd-3m", "property": "sound speeds, the Debye temperature, and rough estimates of the thermal conductivity", "method": {"name": "Christoffel's equation for sound, starting from the crystal as relaxed in r²SCAN+D4", "program": "dft", "run_in": "r²SCAN+D4", "by_quantity": ["Debye temperature, longitudinal speed of sound, transverse speed of sound: r²SCAN+D4, from the elastic constants"], "in_general": "The elastic constants, from strained cells in the ground state's own method, give the speeds and the Debye temperature. Cahill's model gives the conductivity of a glass, and Slack's formula a rough one for the crystal, with no scattering calculated and the anharmonicity guessed from Poisson's ratio. In our test on 51 measured crystals, with r²SCAN's elastic constants, Slack's was typically off by a factor of 2.6, either way. The ground state's own program gives the stresses. Our own scripts fit the elastic constants to them, and apply the published formulas."}, "values": {"longitudinal_sound_speed_of_a_polycrystal_in_km/s": 4.46, "shear_sound_speed_of_a_polycrystal_in_km/s": 2.21, "Debye_mean_of_the_sound_speeds_in_km/s": 2.46, "highest_sound_speed_in_any_direction_in_km/s": 4.71, "lowest_sound_speed_in_any_direction_in_km/s": 1.76, "acoustic_impedance_of_a_polycrystal_in_MRayl": 25.3, "Debye_temperature_from_the_elastic_constants_in_K": 260, "least_lattice_thermal_conductivity_at_300_K_by_Cahill's_model_in_W/(m_K)": 0.59, "lattice_thermal_conductivity_at_300_K_by_Slack's_formula_in_W/(m_K)": 1.6}, "structure": {"origin_choice": 2, "cell": {"a": 10.764}, "sites": [["Cd", "8a", 0.125, 0.125, 0.125], ["Cr", "16d", 0.5, 0.5, 0.5], ["Se", "32e", 0.2645, 0.2645, 0.2645]], "relaxed_in": "r²SCAN+D4", "starting_structure": "a measured one from the Crystallography Open Database"}, "notes_on_the_results": {"notes": ["Sound, from the elastic constants by the DFT code's r²SCAN+D4: in a polycrystal 4.46 km/s lengthwise and 2.21 in shear, from a bulk modulus of 75.8 GPa, a shear modulus of 27.7 GPa and a density of 5.67 g/cm³. Its acoustic impedance is 25.3 MRayl.", "The three waves' speeds in km/s are 4.18, 2.58 and 2.58 along a. Over all directions they range from 1.76 to 4.71.", "Debye temperature: 260 K, from a mean speed of 2.46 km/s, which is over the single crystal's directions and weights the slowest waves most.", "Cahill's model gives 0.59 W/(m K) at 300 K for the conductivity that its lattice would have as a glass, which is roughly the least that it could have.", "Slack's formula gives 1.6 W/(m K) at 300 K, for 14 atoms in the primitive cell and a Grüneisen parameter of 2.03, which is only guessed from Poisson's ratio, 0.34. No scattering of phonons was calculated.", "A scan of these strained cells with the program dftd4 found no sharp step in D4."]}, "run_times": {"this_calculation": ["r²SCAN+D4 relaxation in a fixed cell for the elastic constants, 3 runs (14 atoms, 6×6×6 k-mesh, spin-polarised): from 26 s (1 step) to 7.1 min (4 steps) on 16 vCPUs (Intel Xeon), summing to 15 min.", "dftd4, D4 dispersion coefficients under strain (14 atoms): 2 s on 4 vCPUs (AMD EPYC).", "Together these used 3.9 vCPU-hours."]}}